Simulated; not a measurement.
{"formula": "C14H16CdN10O8", "space_group": "P-1", "property": "orbital make-up of the electronic states", "method": {"name": "r²SCAN+rVV10, with Löwdin's projections of the states", "program": "our DFT code", "known_error": "In our tests on 61 crystals, our DFT code and VASP agreed within 0.05 eV on a centre and 1 point on a share nine times in ten, but another choice of orbitals often changes a share by 10 to 60% of itself, and typically moves a centre by 0.1 eV, or by 0.3 for an early metal's d and 0.7 for a metal's p."}, "notes": ["Our DFT code projects the states on free atoms' orbitals, made orthogonal by Löwdin's method, and our own script averages over energy, so counts and shares are approximate.", "A shell's centre is the mean energy of the middle 80% of its filled states, over all its element's atoms, and its marks are the means around their 10% and 90% points. Its count includes its share of the bonds, so a formally empty shell has one too.", "In our tests against measurement (in arXiv:1505.05245 and arXiv:2007.11150), r²SCAN put the d states of Zn and Cd 1.6 to 3.2 eV too high.", "Energies are from the valence-band top, and states are counted down to −12 eV, or −17 for Cd 4d. A shell may have gaps between its marks, so its centre is a mean and needn't be a level. Weight in a distant band can pull a mark far out, and the centre too.", "The shares of the highest filled and the lowest empty state are means over any states that are degenerate with them. Those within 0.3 eV can differ, since a flatter band nearby can outweigh that state.", "The rest of the states lies in shells that aren't named, such as most elements' outer s, or in no orbital, as between the atoms. Most metals' empty p shells aren't projected on, so their neighbours' counts and shares take in part of that weight.", "The remaining notes are on the crystal's structure and ground state.", "In a crystal of molecules, the gap in r²SCAN+rVV10 was typically 35 to 45% narrower than by G₀W₀ in our tests."], "caution": "Some of these results are doubtful; see the notes after them.", "structure": {"cell": {"a": 6.008, "b": 7.183, "c": 12.131, "alpha": 85.05, "beta": 87.21, "gamma": 63.67}, "sites": [["Cd", "1a", 0, 0, 0], ["C", "2i", 0.0081, 0.659, 0.1776], ["C", "2i", 0.1648, 0.7304, 0.2312], ["C", "2i", 0.2725, 0.6389, 0.3329], ["C", "2i", 0.3362, 0.962, 0.2235], ["C", "2i", 0.3823, 0.0486, 0.6258], ["C", "2i", 0.4196, 0.7132, 0.3796], ["C", "2i", 0.4532, 0.8771, 0.3246], ["O", "2i", 0.121, 0.7293, 0.6012], ["O", "2i", 0.2487, 0.1481, 0.5476], ["O", "2i", 0.367, 0.7752, 0.9213], ["O", "2i", 0.3932, 0.8748, 0.6737], ["N", "2i", 0.0552, 0.4902, 0.7819], ["N", "2i", 0.1006, 0.2579, 0.9199], ["N", "2i", 0.1954, 0.8901, 0.1774], ["N", "2i", 0.2071, 0.4953, 0.8563], ["N", "2i", 0.2339, 0.357, 0.939], ["H", "2i", 0.0132, 0.2061, 0.4521], ["H", "2i", 0.0711, 0.6505, 0.6593], ["H", "2i", 0.2401, 0.5126, 0.3732], ["H", "2i", 0.2712, 0.8312, 0.6398], ["H", "2i", 0.3423, 0.6663, 0.8876], ["H", "2i", 0.3609, 0.0889, 0.1785], ["H", "2i", 0.5158, 0.7112, 0.968], ["H", "2i", 0.4896, 0.3538, 0.5422]], "relaxed_in": "r²SCAN+rVV10", "starting_structure": "a measured one from the Crystallography Open Database"}, "values": {"filled_shells": {"Cd 4d": {"electrons_per_atom": 10.0, "centre_eV": -6.0, "lower_mark_eV": -6.7, "upper_mark_eV": -4.2}, "C 2p": {"electrons_per_atom": 2.6, "centre_eV": -5.06, "lower_mark_eV": -10.3, "upper_mark_eV": -1.0}, "O 2p": {"electrons_per_atom": 4.9, "centre_eV": -3.45, "lower_mark_eV": -7.7, "upper_mark_eV": -0.8}, "N 2p": {"electrons_per_atom": 3.4, "centre_eV": -3.88, "lower_mark_eV": -9.8, "upper_mark_eV": -0.9}, "H 1s": {"electrons_per_atom": 0.5, "centre_eV": -6.26, "lower_mark_eV": -9.6, "upper_mark_eV": -3.1}}, "shares_within_0.3_eV_of_the_valence_band_top_percent": {"C 2p": 44, "N 2p": 33, "O 2p": 17, "Cd 4d": 2, "H 1s": 1, "the rest": 3}, "shares_within_0.3_eV_of_the_conduction_band_bottom_percent": {"C 2p": 62, "N 2p": 25, "O 2p": 9, "the rest": 3}, "shares_of_the_highest_filled_state_percent": {"C 2p": 60, "N 2p": 32, "O 2p": 7, "the rest": 1}, "shares_of_the_lowest_empty_state_percent": {"C 2p": 62, "N 2p": 23, "O 2p": 12, "the rest": 3}}, "ground_state": {"method": "r²SCAN+rVV10", "program": "our DFT code", "energy_above_hull_meV_per_atom": 206, "magnetic_order": "none"}, "notes_on_the_results": {"notes": ["What a shell has below the lowest energy that is counted, as in the 2s bands of N, O and F, is left out, so its count can be short. That limit may run through a band here, so the marks and centres of C 2p may depend on it.", "The remaining notes are on the crystal's structure and ground state.", "Its volume ends 8% smaller than in the measured structure from which it began. The calculation leaves out thermal and zero-point expansion."]}, "run_times": {"this_property": ["Our DFT code, r²SCAN+rVV10 single point with density of states (49 atoms, 60 k-points, 450-point k-mesh for the density of states): 94 s on 16 vCPUs (AMD EPYC)."]}}